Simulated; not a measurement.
{"formula": "Ag2CuTe2S6", "space_group": "C2/m", "property": "magnetic ground state among collinear orders", "method": {"name": "r²SCAN", "program": "dft", "known_error": "On metals with no moment on V to Ni or in an f shell in our tests, it told rightly whether a magnet has a net moment or is an antiferromagnet in 4 of 7, gave moments to 7 of 18 that have no magnetic order, and made weak magnets' moments several times too large. Its competing phases and elements may have used any of our builds. Put on one zero, their energies agreed within 0.13 meV per atom in nine of ten, but about one magnetic run in fifty ended in another state."}, "notes": ["The moments are spins alone, and a site's is that within a sphere whose radius is about 0.4 of its atom's shortest bond.", "A label such as S1 counts that element's sites, in the structure's order.", "The values with spin–orbit coupling rest on a further run, with no atom moved and the spins started along c. All the others leave it out."], "caution": "Some of these results are doubtful; see the notes after them.", "values": {"magnetic_order": "antiferromagnetic", "kind_of_order_is_decided_in_this_method": true, "net_moment_μB_per_formula_unit": 0.0, "site_moments_μB": {"Cu": [0.23, -0.23], "S1": [0.05, -0.05]}, "with_spin_orbit": {"sizes_of_spin_moments_μB": {"Cu": 0.23}}, "without_it_on_the_same_k_points": {"sizes_of_spin_moments_μB": {"Cu": 0.23}}, "list_of_orders": [{"order": "the ground state's order (spins opposed in none of the Cu–Cu pairs at 6.54 Å, none at 6.58 Å and all at 6.79 Å)", "energy_meV_per_magnetic_atom": -10.2}, {"order": "spins opposed in all of the Cu–Cu pairs at 6.54 Å, half at 6.58 Å and none at 6.79 Å", "energy_meV_per_magnetic_atom": -6.7}, {"order": "spins opposed in all of the Cu–Cu pairs at 6.54 Å, half at 6.58 Å and all at 6.79 Å", "energy_meV_per_magnetic_atom": -5.5}, {"order": "parallel spins", "energy_meV_per_magnetic_atom": -4.0}, {"order": "no moments", "energy_meV_per_magnetic_atom": 0}]}, "structure": {"cell": {"a": 6.538, "b": 11.428, "c": 6.791, "beta": 111.29}, "sites": [["Ag", "4g", 0, 0.1672, 0], ["Cu", "2c", 0, 0, 0.5], ["Te", "4h", 0, 0.3308, 0.5], ["S", "4i", 0.1966, 0, 0.2786], ["S", "8j", 0.2475, 0.3281, 0.2605]], "relaxed_in": "r²SCAN", "starting_structure": "a calculated one from the Alexandria database"}, "ground_state": {"method": "r²SCAN", "program": "dft", "energy_above_hull_meV_per_atom": 104}, "notes_on_the_results": {"notes": ["By their coarse meshes of k-points, the list's energies can be several meV off.", "Spins are parallel out to 6.58 Å, and opposed in all of the Cu–Cu pairs at 6.79 Å and in all at 7.52 Å. The spins form alternating (001) layers, 6.3 Å apart. Only some starts reach its moments, and DFT often gives such a metal moments that the real one lacks, so this one's may not be real.", "This is the lowest state found from eight collinear starts. The list's distances and energies, per Cu, are from rougher runs with fewer k-points, on the structure relaxed from parallel spins. With the full k-points, and relaxed only where that promised a gain, this state lies 8.7 meV per Cu below the state without moments. Relaxing this order promised next to no gain, so its structure is the one to which the parallel start relaxed.", "The ground state's Fermi level lies about 0.5 eV below a gap of about 0.3 eV, with 2 holes between them for every 22 atoms."]}}